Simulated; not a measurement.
{"formula": "Mg2Rh2Ga3", "space_group": "C2/m", "property": "plasma frequency and Fermi velocity", "method": {"name": "r²SCAN", "program": "The DFT code and BoltzTraP2 26.3.1", "known_error": "In our tests on 28 metals, its plasma frequencies missed the measured ones by 13% in the median and were mostly too high, most of all in the magnets Fe and FeSn, at 1.7 and 2.6 times the measured."}, "notes": ["BoltzTraP2 interpolated the bands from 3851 irreducible k-points. The sums over the Fermi surface are at 300 K, without spin–orbit coupling. The plasma frequency is Drude's, unscreened. All electrons are taken to have one mean free path λ, which isn't calculated. Correlations that make electrons heavier are left out."], "structure": {"cell": {"a": 9.483, "b": 3.807, "c": 6.889, "beta": 111.04}, "sites": [["Mg", "4i", 0.3508, 0, 0.204], ["Rh", "4i", 0.3628, 0, 0.7955], ["Ga", "2a", 0, 0, 0], ["Ga", "4i", 0.1345, 0, 0.4567]], "relaxed_in": "r²SCAN", "starting_structure": "a calculated one from the Open Quantum Materials Database"}, "values": {"plasma_frequency_eV": 4.63, "rms_fermi_velocity_1e5_m_per_s": 6.61, "resistivity_times_mean_free_path_1e-16_ohm_m2": 16.0, "lowest_plasma_frequency_eV": 3.53, "highest_plasma_frequency_eV": 5.17, "resistivity_times_mean_free_path_along_best_axis_1e-16_ohm_m2": 13.2, "resistivity_times_mean_free_path_along_worst_axis_1e-16_ohm_m2": 25.7}, "ground_state": {"method": "r²SCAN", "program": "dft", "energy_above_hull_meV_per_atom": 27, "magnetic_order": "none"}, "notes_on_the_results": {"notes": ["The plasma frequency is 5.17 eV along b, 5.02 at 4° from c and 3.53 at 4° from the normal to the bc plane, with a root mean square of 4.63. On their own k-mesh, these sums have 0.31 states per eV and atom at the Fermi level.", "The resistivity times λ is 13.2 × 10⁻¹⁶ Ω m² along b, 13.7 at 3° from c and 25.7 at 3° from the normal to the bc plane, with a harmonic mean of 16.0."]}, "run_times": {"this_property": ["r²SCAN single point with band energies, 8 runs (7 atoms, 400 k-points): from 7 s (bands at 320 k-points) to 24 s (bands at 1,926 k-points) on 16 vCPUs (AMD EPYC), summing to 1.9 min.", "BoltzTraP2, band interpolation and Boltzmann transport, 3 runs (7 atoms, 4 bands): from 7 s (199 irreducible k-points) to 13 s (1,357 irreducible k-points) on 4 vCPUs (AMD EPYC), summing to 29 s.", "BoltzTraP2, band interpolation and Boltzmann transport (7 atoms, 4 bands, 3,851 irreducible k-points): 37 s on 32 vCPUs (AMD EPYC).", "Together these used 52 vCPU-minutes."]}}